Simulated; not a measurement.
{"formula": "C14H10Br2Cu2N4", "space_group": "P2_1/c", "property": "refractive index and optical absorption", "method": {"name": "r²SCAN+rVV10 by independent particles, moved to HSE06's gap, without excitons, local fields, phonons or spin–orbit coupling", "program": "dft", "known_error": "In our tests on 54 crystals with direct gaps over 1.2 eV, it missed the refractive index measured below the gap by 3% on average, while Abbe numbers were about a quarter too high, and absorption near the edge was often only half the measured."}, "notes": ["Local fields would lower the index and the absorption most for light polarised perpendicular to its layers. In our tests on four layered semiconductors, that index less the one within the layers was 0.2 to 0.6 too high, so a large birefringence may be half the real one, and a small one many times too small or of the wrong sign.", "The onsets share the error of HSE06's gap. In our tests on 80 compounds of Cu or Ag, HSE06 missed the measured gap by 0.35 eV on average, and was usually too narrow.", "Coordinates of k are in the reciprocal axes of the conventional cell.", "The remaining notes are on the crystal's structure and ground state.", "r²SCAN binds monovalent Cu in halides too weakly against divalent Cu and the metal, by 0.3 to 0.5 eV for each Cu atom in our tests against measurement. So it makes the real CuCl, CuBr and CuI unstable, and halides with less Cu too stable.", "r²SCAN+rVV10 puts Cu's and Ag's filled d levels too high, so such a compound's gap is typically 0.6 to 1.1 eV too narrow, and can close."], "values": {"refractive_index_at_long_wavelengths": 2.17, "electronic_permittivity": 4.7, "refractive_index_at_589_nm": 2.91, "refractive_index_at_589_nm_by_polarisation": {"at 12° from a": 2.06, "along b": 3.04, "at 39° from c": 3.49}, "birefringence_at_long_wavelengths": 0.606, "birefringence_at_589_nm": 1.423, "abbe_number": null, "onset_of_direct_absorption_at_1_per_μm_eV": 1.9, "onset_above_band_gap_eV": 0.17, "onset_of_direct_absorption_at_10_per_μm_eV": 2.0, "direct_absorption_at_589_nm_per_μm": 19, "efficiency_of_an_ideal_solar_cell_0.5_μm_thick_by_direct_absorption_percent": 22.2}, "structure": {"cell": {"a": 7.016, "b": 17.847, "c": 6.548, "beta": 117.28}, "sites": [["Cu", "4e", 0.1579, 0.2337, 0.052], ["C", "4e", 0.0613, 0.5968, 0.6789], ["C", "4e", 0.1309, 0.6447, 0.0898], ["C", "4e", 0.1833, 0.5516, 0.8646], ["C", "4e", 0.2275, 0.577, 0.0834], ["C", "4e", 0.3666, 0.5379, 0.2961], ["C", "4e", 0.3892, 0.0401, 0.7979], ["C", "4e", 0.48, 0.5777, 0.5017], ["N", "4e", -0.022, 0.6627, 0.6962], ["N", "4e", 0.0087, 0.6851, 0.9054], ["H", "4e", 0.0272, 0.5816, 0.505], ["H", "4e", 0.1488, 0.6683, 0.2503], ["H", "4e", 0.2503, 0.4998, 0.8392], ["H", "4e", 0.302, 0.0723, 0.6421], ["H", "4e", 0.473, 0.6384, 0.5051], ["Br", "4e", 0.3941, 0.1902, 0.4345]], "relaxed_in": "r²SCAN+rVV10", "starting_structure": "a measured one from the Crystallography Open Database"}, "ground_state": {"method": "r²SCAN+rVV10", "program": "dft", "energy_above_hull_meV_per_atom": 285, "magnetic_order": "none"}, "notes_on_the_results": {"notes": ["Every transition is moved up by 0.92 eV, which makes the least direct gap 1.90 eV, as in HSE06. The band gap in HSE06 is 1.72 eV, and without phonons nothing is absorbed between the two.", "The transition across r²SCAN+rVV10's least direct gap, at a point near k = (0.33, 0, −0.33), is weak: its Kane energy 2|p|²/m is 0.07 eV, as a mean over polarisations. That is summed over the 2 transitions within about 0.03 eV of the lowest. The first transition at that point whose mean Kane energy is 1 eV or more lies 1.89 eV higher.", "The polarisations' onsets lie close together: their spread, from where one reaches 1 per μm to where all do, is 0.01 eV.", "Up to 9 eV, the mean ε₂, smoothed by 0.1 eV, has 5 peaks, of which the lowest in energy and the most prominent are 5.0 at 2.2 eV, 2.9 at 3.9 eV, 3.9 at 6.4 eV and 3.3 at 7.0 eV.", "Light of 589 nm lies above the direct gap, so the index there is the real part of a complex one, which we haven't tested and which can change fast with the wavelength. The mean index doesn't rise from 656 nm to 486, where it is 2.94 and 1.87, so it has no Abbe number.", "Sunlight (AM1.5G) offers 21.9 mA/cm² above the band gap of 1.72 eV, of which a film 500 nm thick on a mirror, with no reflection at its front, absorbs 17.0 by direct transitions. With only the radiative loss of a perfect absorber with that gap, a film's efficiency would be 22.2%.", "The remaining notes are on the crystal's structure and ground state.", "Its volume ends 6% smaller than in the measured structure from which it began. The calculation leaves out thermal and zero-point expansion."]}, "run_times": {"this_property": ["HSE06 single point with band energies (64 atoms, 12 k-points, bands at 7 k-points): 40 s on 32 vCPUs (AMD EPYC).", "r²SCAN+rVV10 single point with independent-particle optics (64 atoms, 42 k-points, 305 bands, k·p interpolation between the k-points): 97 s on 16 vCPUs (AMD EPYC).", "r²SCAN+rVV10 single point with independent-particle optics (64 atoms, 42 k-points, 1 k-point for the optics, 78 empty bands): 72 s on 16 vCPUs (AMD EPYC).", "Together these used 66 vCPU-minutes."]}}